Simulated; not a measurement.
{"formula": "Zr5Ti7O24", "space_group": "Pc", "property": "spontaneous polarisation and its reversal", "method": {"name": "r²SCAN, by the Berry phase along a path from a relaxed non-polar structure, at 0 K", "program": "The DFT code, with our own scripts for that structure, the path, the branch and the barrier", "known_error": "In our tests on 22 ferroelectric phases, the polarisation at 0 K was typically 28% from the one measured at finite temperature and usually too high, by half or more in all five with barriers under 5 meV per atom. At worst it was 6.6 times the measured one in SrBi₂Ta₂O₉ and 3.5 times in Sn₂P₂S₆, or 1.9 and 2.3 times other published values, which we took up only after seeing those misses. No measurement tests the barrier or the field."}, "notes": ["The polarisation by this route is the change from the reference, a non-polar structure halfway to the reversed crystal, on the one branch that the Berry phase follows over 8 points of a path from there to the crystal, which are interpolated and not relaxed. It is the charge that this route carries, and one that moves other atoms, or turns whole molecules, can give another size or the opposite sign.", "The components add as vectors along the cell's oblique axes, and so aren't projections.", "The reference was relaxed with its symmetry held, and is given with its own axes, origin and order of sites.", "The reference is the top of the path. Another route could be easier.", "The ideal field comes from the path's steepest slope of the energy against the polarisation, with the whole crystal turning over at once. Real crystals switch at far lower fields, by moving the walls between domains, if they don't break down first.", "Of five far references that were found, DFT was given only the one that a learned potential, PET-OMat, chose after relaxing each itself. No value here is the potential's.", "References were sought only in the crystal's primitive cell. An antipolar order that needs a larger cell wasn't tried, and could lie far lower, even below the crystal.", "The remaining notes are on the crystal's structure and ground state.", "In a wide-gap oxide of Ti, V, Nb, Ta, Mo or W, the gap in r²SCAN is typically 0 to 15% below the measured edge of absorption, by our tests."], "caution": "Some of these results are doubtful; see the notes after them.", "values": {"spontaneous_polarisation_μC_per_cm2": null, "switching_barrier_upper_bound_meV_per_atom": 122, "polar_well_depth_upper_bound_meV_per_atom": 122, "ideal_switching_field_upper_bound_MV_per_cm": 63.5, "polarisation_by_this_route_μC_per_cm2": 48.1, "its_components_along_the_axes_μC_per_cm2": {"a": 0.2, "c": 48.2}, "quanta_between_branches_μC_per_cm2": {"a": 11.1, "c": 23.6}, "shifts_along_the_polarisation_Å": {"Zr1": 0.66, "Zr2": 0.27, "Zr3": 0.24, "Zr4": 0.32, "Zr5": 0.18, "Ti1": -0.18, "Ti2": 0.47, "Ti3": 0.12, "Ti4": 0.64, "Ti5": -0.26, "Ti6": 0.25, "Ti7": 0.11, "O1": 0.28, "O2": 0.33, "O3": -0.44, "O4": 0.31, "O5": -0.63, "O6": -0.34, "O7": -0.04, "O8": -0.54, "O9": 0.2, "O10": 0.15, "O11": 0.44, "O12": 0.31, "O13": 0.28, "O14": 0.35, "O15": -0.6, "O16": -0.57, "O17": 0.39, "O18": -0.3, "O19": -0.51, "O20": -0.16, "O21": 0.17, "O22": 0.15, "O23": 0.38, "O24": 0.37}, "reference_band_gap_eV": 2.16, "reference_energy_above_the_crystal_meV_per_atom": 122, "reference_structure": {"space_group": "P2/c", "cell": {"a": 5.156, "b": 14.623, "c": 11.097, "beta": 115.5}, "sites": [["Zr", "2e", 0, 0.0851, 0.25], ["Zr", "2e", 0, 0.7501, 0.25], ["Zr", "2f", 0.5, 0.2448, 0.25], ["Zr", "4g", 0.2482, 0.2543, 0.4984], ["Ti", "2e", 0, 0.4209, 0.25], ["Ti", "2f", 0.5, 0.5713, 0.25], ["Ti", "2f", 0.5, 0.8977, 0.25], ["Ti", "4g", 0.2411, 0.0887, 0.9905], ["Ti", "4g", 0.2612, 0.4171, 0.9992], ["O", "2a", 0, 0, 0], ["O", "2d", 0.5, 0, 0], ["O", "2e", 0, 0.9552, 0.25], ["O", "2f", 0.5, 0.0152, 0.25], ["O", "4g", 0.0261, 0.3357, 0.6], ["O", "4g", 0.0799, 0.3298, 0.153], ["O", "4g", 0.1483, 0.1622, 0.1168], ["O", "4g", 0.1605, 0.1673, 0.629], ["O", "4g", 0.2161, 0.4941, 0.1274], ["O", "4g", 0.2885, 0.4956, 0.3768], ["O", "4g", 0.3478, 0.1622, 0.3733], ["O", "4g", 0.3594, 0.171, 0.88], ["O", "4g", 0.4262, 0.3406, 0.8536], ["O", "4g", 0.4736, 0.3301, 0.4001]]}}, "structure": {"cell": {"a": 5.352, "b": 14.392, "c": 11.375, "beta": 118.16}, "sites": [["Zr", "2a", 0, 0.0793, 0], ["Zr", "2a", -0.0001, 0.2516, 0.466], ["Zr", "2a", 0.2874, 0.2568, 0.2207], ["Zr", "2a", 0.4994, 0.2549, 0.9707], ["Zr", "2a", 0.7786, 0.251, 0.7159], ["Ti", "2a", 0.2982, 0.4179, 0.6835], ["Ti", "2a", 0.3534, 0.0835, 0.7489], ["Ti", "2a", 0.4155, 0.4204, 0.4347], ["Ti", "2a", 0.4724, 0.0847, 0.4928], ["Ti", "2a", 0.8022, 0.4223, 0.1843], ["Ti", "2a", 0.8403, 0.0845, 0.2418], ["Ti", "2a", 0.9175, 0.419, 0.9337], ["O", "2a", 0.0141, 0.3302, 0.6259], ["O", "2a", 0.0565, 0.34, 0.328], ["O", "2a", 0.072, 0.0065, 0.1698], ["O", "2a", 0.0834, 0.3317, 0.8738], ["O", "2a", 0.0777, 0.0225, 0.4038], ["O", "2a", 0.1894, 0.4887, 0.5177], ["O", "2a", 0.1939, 0.1678, 0.8156], ["O", "2a", 0.198, 0.4902, 0.2686], ["O", "2a", 0.2263, 0.1692, 0.3536], ["O", "2a", 0.2847, 0.1814, 0.065], ["O", "2a", 0.3235, 0.1621, 0.6029], ["O", "2a", 0.4477, 0.3372, 0.5779], ["O", "2a", 0.5115, 0.3382, 0.1253], ["O", "2a", 0.5539, 0.3383, 0.8287], ["O", "2a", 0.5504, 0.0024, 0.6509], ["O", "2a", 0.5774, 0.0079, 0.909], ["O", "2a", 0.5922, 0.3347, 0.3775], ["O", "2a", 0.6928, 0.4904, 0.0182], ["O", "2a", 0.6956, 0.4869, 0.7674], ["O", "2a", 0.6945, 0.1738, 0.3105], ["O", "2a", 0.7139, 0.1636, 0.8478], ["O", "2a", 0.7669, 0.1699, 0.5606], ["O", "2a", 0.8276, 0.1657, 0.1039], ["O", "2a", 0.9457, 0.339, 0.0776]], "relaxed_in": "r²SCAN", "starting_structure": "a calculated one from the Materials Project"}, "ground_state": {"method": "r²SCAN", "program": "dft", "energy_above_hull_meV_per_atom": 13, "magnetic_order": "none"}, "notes_on_the_results": {"notes": ["The polarisation is given as this route's and not as the crystal's, since the crystal nearly has a centre of symmetry but for the order of its elements. The route takes ions to other sites, and the crystal's own distortion may give far less.", "The shifts of the crystal's sites run from the reference to the crystal, and are measured from the mean of the O atoms. The largest shift in any direction is 0.78 Å, of O.", "The path has a gap at every point that was calculated.", "The search went on to far references, which take a large shear, or a shift of over 1.2 Å for some atom or 0.56 Å as a root mean square. Their paths' values are printed only for comparison, since a real crystal may well not switch by so long a route.", "A far one, in space group P2/c, lies 258 meV per atom above the crystal. Its unrelaxed path's barrier is 326 meV per atom, and it carries 84.1 μC/cm²."]}, "run_times": {"this_property": ["r²SCAN relaxation, 3 runs (72 atoms, 20 k-points): from 26 s (2 steps) to 1.8 min (14 steps) on 16 vCPUs (AMD EPYC), summing to 3.1 min.", "r²SCAN single point, 2 runs (72 atoms): 29 s (48 k-points) and 35 s (56 k-points) on 16 vCPUs (AMD EPYC).", "r²SCAN single point with band energies, 4 runs (72 atoms, 20 k-points): from 17 s (bands at 5 k-points) to 33 s (bands at 28 k-points) on 16 vCPUs (AMD EPYC), summing to 95 s.", "r²SCAN single point with Berry-phase polarisation, 19 runs (72 atoms, 30 k-points): 21 to 86 s each on 16 vCPUs, summing to 12 min.", "The learned potential PET-OMat, screening of polarisation-switching paths (72 atoms, 5 paths): 2.0 min on 4 vCPUs (Intel Xeon).", "Together these used 4.8 vCPU-hours."]}}